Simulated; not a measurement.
{"formula": "MnCo5", "space_group": "C2/m", "property": "magnetic ground state among collinear orders", "method": {"name": "r²SCAN", "program": "dft", "known_error": "On metals of V to Ni other than oxides and halides in our tests, it told rightly whether a magnet has a net moment or is an antiferromagnet in 82 of 96, made strong magnets' net moments 14% too large on average, and gave moments to 13 of 22 that have no magnetic order. Its competing phases and elements may have used any of our builds. Put on one zero, their energies agreed within 0.13 meV per atom in nine of ten, but about one magnetic run in fifty ended in another state."}, "notes": ["The moments are spins alone, and a site's is that within a sphere whose radius is about 0.4 of its atom's shortest bond.", "A label such as Co1 counts that element's sites, in the structure's order.", "Moments that are too large can reverse the polarisation's sign, as they do in iron.", "r²SCAN puts the magnetic metals Cr, Fe and Co too low in energy beside many of their compounds, so one that has been made can seem unstable, most of all where that element is among its competing phases.", "In our tests r²SCAN made most magnetic metals' net moments too large, a few by over half. A weak moment can be several times too large, and even a large one may not be real."], "caution": "Some of these results are doubtful; see the notes after them.", "structure": {"cell": {"a": 8.964, "b": 2.822, "c": 5.687, "beta": 108.46}, "sites": [["Mn", "2a", 0, 0, 0], ["Co", "2c", 0, 0, 0.5], ["Co", "4i", 0.3286, 0, 0.1707], ["Co", "4i", 0.3335, 0, 0.6614]], "relaxed_in": "r²SCAN", "starting_structure": "a calculated one from the Alexandria database"}, "values": {"magnetic_order": "ferromagnetic", "kind_of_order_is_decided_in_this_method": true, "net_moment_μB_per_formula_unit": 12.9, "magnetisation_T": 2.2, "site_moments_μB": {"Mn": 3.35, "Co1": 2.11, "Co3": 1.99, "Co2": 2.02}, "spin_polarisation_at_fermi_level_percent": -63, "list_of_orders": [{"order": "parallel spins", "energy_meV_per_magnetic_atom": 0}, {"order": "Co opposed to Mn (spins opposed in none of the Co3–Co3 pairs at 2.42 Å, none of the Co2–Co3 pairs at 2.43 Å, all of the Co3–Mn pairs at 2.47 Å and none of the Co2–Co3 pairs at 2.87 Å)", "energy_meV_per_magnetic_atom": 219}, {"order": "spins opposed in all of the Co3–Co3 pairs at 2.42 Å, all of the Co2–Co3 pairs at 2.43 Å, none of the Co3–Mn pairs at 2.47 Å and none of the Co2–Co3 pairs at 2.87 Å", "energy_meV_per_magnetic_atom": 245}]}, "ground_state": {"method": "r²SCAN", "program": "dft", "energy_above_hull_meV_per_atom": 2}, "notes_on_the_results": {"notes": ["By their coarse meshes of k-points, the list's energies can be several meV off.", "The polarisation is averaged over about 0.1 eV, and is negative since it favours the minority spin.", "The crystal's relaxation began in space group Cm with 6 atoms in the primitive cell, and ended within 0.03 Å of the higher symmetry of space group C2/m.", "This is the lowest state found from 30 collinear starts. The list's distances and energies, per Mn or Co atom, are from rougher runs with fewer k-points, on the structure relaxed from parallel spins. With the two compared states relaxed and with the full k-points, the best other state lies 203 meV per Mn or Co atom higher. The list leaves out further states, from +293 up."]}}